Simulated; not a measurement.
{"formula": "LaRhN", "space_group": "P4_2/mmc", "property": "relaxed structure and formation energy", "method": {"name": "r²SCAN", "program": "dft", "known_error": "On compounds other than oxides and halides in our tests, it missed measured formation enthalpies by 0.06 eV per atom and volumes by 1.6% on average. Its competing phases and elements may have used any of our builds. Put on one zero, their energies agreed within 0.13 meV per atom in nine of ten, but about one magnetic run in fifty ended in another state."}, "notes": ["A learned potential took the relaxation's first steps, and DFT finished it. No distortion of lower symmetry was looked for, except any that an order of spins or orbitals brings, so the crystal may be unstable against one.", "The hull is built from a list of measured and predicted phases of these elements, in the same method. Most of those were relaxed by a learned potential and then loosely by DFT, which in a few left the potential's cell as it was.", "In our tests the cohesive energies of 22 transition metals missed by 0.4 eV per atom on average, and a compound carries its elements' errors in proportion.", "The states at the Fermi level are averaged over about 0.1 eV.", "The formation energy is relative to double hcp La, fcc Rh and N₂ molecules.", "Our list of phases has no other structure of this formula, so none was compared."], "values": {"formation_energy_eV_per_atom": -1.012, "energy_above_hull_meV_per_atom": 9, "cohesive_energy_eV_per_atom": 5.73, "band_gap_eV": 0.0, "states_at_fermi_level_per_eV_per_atom": 0.31, "unenhanced_sommerfeld_coefficient_mJ_per_K2_per_mol_of_atoms": 0.74, "density_g_per_cm3": 7.87, "volume_Å3_per_atom": 17.99, "magnetic_order": "none", "dimensions_of_bonding": 3, "is_polar": false, "nearest_neighbours_Å": {"Rh–N": 1.92, "La–N": 2.66}, "neighbours": {"La": "4 N at 2.66 Å, 8 Rh at 3.27 Å and 6 La (2 at 3.68 and 4 at 3.83 Å) [LaN₄ tetrahedron, angles 92 to 119°]", "Rh": "2 N at 1.92 Å (180° apart) and 8 La at 3.27 Å", "N": "2 Rh at 1.92 Å (180° apart) and 4 La at 2.66 Å [NRh₂La₄ octahedron]"}, "shortest_distances_of_other_pairs_Å": {"Rh–Rh": 3.68}, "lowest_mixture_of_other_formulas": [{"formula": "LaN", "space_group": "I4mm", "share_of_atoms": 0.667, "formation_energy_eV_per_atom": -1.531, "structure_is_from": "our own calculations"}, {"formula": "Rh", "share_of_atoms": 0.333}], "energy_above_that_mixture_meV_per_atom": 9}, "structure": {"cell": {"a": 3.831, "c": 7.356}, "sites": [["La", "2e", 0, 0, 0.25], ["Rh", "2b", 0.5, 0.5, 0], ["N", "2c", 0, 0.5, 0]], "relaxed_in": "r²SCAN", "before_relaxation": {"source": "a calculated one from the Alexandria database", "space_group": "P4_2/mmc", "cell": {"a": 3.86, "c": 7.343}, "sites": [["La", "2e", 0, 0, 0.25], ["Rh", "2b", 0.5, 0.5, 0], ["N", "2c", 0, 0.5, 0]]}}, "notes_on_the_results": {"notes": ["Through its 4 N, La shares edges with 2 La, and corners with 8 La (La–N–La 92 to 180°). That count leaves out Rh.", "The LaN in the mixture lies 12 meV per atom below a measured form, which is in space group Fm-3m (COD 1537959).", "The relaxed crystal is itself among the listed phases, one from Alexandria.", "No lower state came from starting with parallel or opposed spins. The first, coarse run had moments, which died in the relaxation."]}, "run_times": {"relaxation_and_ground_state": ["The learned potential PET-MAD, first guess at the structure, which DFT may not use (6 atoms): 9 s on 4 vCPUs (AMD EPYC).", "r²SCAN single point, 13 runs: from 7 s (6 atoms, 294 k-points, light settings) to 26 s (12 atoms, 192 k-points, spin-polarised, light settings) on 4 vCPUs (AMD EPYC), summing to 3.1 min.", "r²SCAN relaxation, 3 runs (6 atoms): from 10 s (384 k-points, spin-polarised, 5 steps) to 10 s (810 k-points, 4 steps) on 16 vCPUs (AMD EPYC), summing to 30 s.", "r²SCAN single point with band energies (6 atoms, 400 k-points, bands at 205 k-points): 14 s on 4 vCPUs (AMD EPYC).", "Together these used 22 vCPU-minutes."]}}